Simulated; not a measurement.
{"formula": "Cu3NbTe3S", "space_group": "R3m", "property": "Bader charges", "method": {"name": "r²SCAN+rVV10, with Bader's analysis of the density", "program": "our DFT code", "known_error": "In our tests on over 100 crystals, our DFT code's and VASP's mean charges of an element differed by 0.01 e in the median, and by about 0.3 e at most, in perchlorates, where our DFT code's match a calculation with all the electrons."}, "notes": ["A Bader charge is not an oxidation state: in a salt it's usually smaller, and in an alloy it also counts how the atoms share the space.", "Our own script averages the atoms' charges, and gives any maximum of the density on a bond between two like atoms of a non-metal or metalloid to those atoms.", "The values leave out spin–orbit coupling.", "The remaining notes are on the crystal's structure and ground state.", "r²SCAN+rVV10 puts Cu's and Ag's filled d levels too high, so such a compound's gap is typically 0.6 to 1.1 eV too narrow, and can close."], "structure": {"cell": {"a": 8.12, "c": 10.241}, "sites": [["Cu", "9b", 0.1605, 0.8395, 0], ["Nb", "3a", 0, 0, 0.1706], ["Te", "9b", 0.1777, 0.8223, 0.2547], ["S", "3a", 0, 0, 0.9445]], "relaxed_in": "r²SCAN+rVV10", "starting_structure": "a calculated one, made by putting other elements into a structure from the Materials Project or the Crystallography Open Database and relaxing it with the learned potential PET-OMat"}, "values": {"mean_charges_e": {"Cu": 0.22, "Nb": 1.39, "Te": -0.41, "S": -0.82}, "mean_basin_volumes_Å3": {"Cu": 15.6, "Nb": 15.0, "Te": 35.5, "S": 26.5}}, "ground_state": {"method": "r²SCAN+rVV10", "program": "our DFT code", "energy_above_hull_meV_per_atom": 22, "magnetic_order": "none"}, "run_times": {"this_property": ["Our DFT code, r²SCAN+rVV10 single point with Bader charges (8 atoms, 256 k-points): 29 s on 4 vCPUs (AMD EPYC)."]}}